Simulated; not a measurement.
{"formula": "Zn(OH)F", "space_group": "Pnma", "property": "Seebeck coefficient against doping and temperature", "of": {"carriers": "holes"}, "method": {"name": "Boltzmann equation at a constant relaxation time, on r²SCAN's bands with spin–orbit coupling", "program": "The DFT code and BoltzTraP2 26.3.1", "known_error": "In our only tests with gaps over 1 eV in r²SCAN, on three oxides and TiCoSb, whose gaps reach 2.2 eV, it fell short of all 14 measured coefficients, typically by a third. Our checks add no k-points between the lines that a note describes, so a value can occasionally be off by several times what they show, above all where many bands cross near an edge, as in a supercell."}, "notes": ["Each mass is that of one parabolic band with as many holes and the same conductivity or Seebeck coefficient.", "While one sign of carrier conducts, the coefficient depends on how the relaxation time changes with energy, and not on its length. The second set of values has scattering in proportion to the density of states, which in doped crystals missed measurements by more, nearly always falling short, and sometimes had the wrong sign.", "Doping only moves the Fermi level in the static crystal's bands, which is crude at 10²¹ per cm³. Phonon drag and polarons are left out, and whether the crystal can be so doped or so heated isn't calculated.", "The remaining notes are on the crystal's structure and ground state.", "A real form can lie above another if it is made at high pressure or temperature. DFT can also misrank two forms, as r²SCAN puts rutile above anatase, and hcp Co above bcc.", "The gap in r²SCAN is typically 20 to 30% too narrow, by our tests."], "caution": "Some of these results are doubtful; see the notes after them.", "values": {"net_doping_per_cm3": [1e+18, 1e+19, 1e+20, 1e+21], "seebeck_coefficient_microvolt_per_K": {"300 K": [656, 458, 264, 96], "600 K": [737, 538, 341, 151], "900 K": [780, 582, 384, 191]}, "seebeck_coefficient_with_scattering_by_density_of_states_microvolt_per_K": {"300 K": [606, 408, 217, 70], "600 K": [697, 499, 303, 124], "900 K": [744, 546, 348, 158]}, "seebeck_coefficient_by_axis_microvolt_per_K": {"a": {"300 K": [611, 413, 216, 26], "600 K": [693, 495, 299, null], "900 K": [890, 693, 501, null]}, "b": {"300 K": [659, 461, 267, 99], "600 K": [741, 543, 345, 155], "900 K": [781, 583, 385, 190]}, "c": {"300 K": [648, 450, 255, 77], "600 K": [708, 510, 311, 112], "900 K": [742, 544, 346, 148]}}, "conductivity_over_relaxation_time_1e18_per_ohm_m_s": {"300 K": [0.016, 0.16, 1.5, 14], "600 K": [0.014, 0.14, 1.4, 13], "900 K": [0.012, 0.12, 1.2, 11]}, "conductivity_over_relaxation_time_by_axis_1e18_per_ohm_m_s": {"a": {"300 K": [0.0016, 0.016, 0.15, 0.74], "600 K": [0.00091, 0.009, 0.087, 0.58], "900 K": [0.00088, 0.0088, 0.087, null]}, "b": {"300 K": [0.04, 0.4, 3.9, 38], "600 K": [0.037, 0.37, 3.7, 35], "900 K": [0.033, 0.33, 3.2, 31]}, "c": {"300 K": [0.0054, 0.054, 0.53, 4.5], "600 K": [0.0042, 0.042, 0.41, 3.4], "900 K": [0.0031, 0.031, 0.31, 2.6]}}, "fermi_level_below_the_valence_band_top_eV": {"300 K": [-0.13, -0.07, -0.01, 0.09], "600 K": [-0.32, -0.2, -0.08, 0.07], "900 K": [-0.53, -0.35, -0.17, 0.03]}, "conductivity_mass_in_electron_masses": {"300 K": [1.8, 1.8, 1.8, 2.0], "600 K": [2.0, 2.0, 2.0, 2.2], "900 K": [2.3, 2.3, 2.3, 2.5]}, "seebeck_mass_in_electron_masses": {"300 K": [3.5, 3.5, 3.5, 3.4], "600 K": [3.3, 3.3, 3.3, 3.1], "900 K": [3.1, 3.1, 3.1, 3.0]}, "highest_power_factor_over_relaxation_time_1e10_W_per_m_K2_s": {"300 K": 15, "600 K": 30, "900 K": 41}, "doping_at_that_power_factor_per_cm3": {"300 K": 5e+20, "600 K": 8e+20, "900 K": 1e+21}, "seebeck_coefficient_at_that_power_factor_microvolt_per_K": {"300 K": 146, "600 K": 169, "900 K": 191}, "gap_of_these_bands_eV": 3.4}, "structure": {"cell": {"a": 10.312, "b": 3.127, "c": 4.63}, "sites": [["Zn", "4c", 0.1286, 0.25, 0.0153], ["O", "4c", 0.4462, 0.25, 0.29], ["H", "4c", 0.4213, 0.25, 0.0884], ["F", "4c", 0.3007, 0.25, 0.7811]], "relaxed_in": "r²SCAN", "starting_structure": "a measured one from the Crystallography Open Database"}, "ground_state": {"method": "r²SCAN", "program": "dft", "energy_above_hull_meV_per_atom": 25, "magnetic_order": "none"}, "notes_on_the_results": {"notes": ["The bands have a gap of 3.40 eV, against a gap of 3.40 eV without spin–orbit coupling.", "Within 0.3 eV of their top, the valence bands have maxima at Γ (one valley) and at the zone-boundary point k = (0.5, 0, 0) (one valley, 0.03 eV lower). Here k is in the reciprocal axes of the conventional cell. Valleys with a barrier of under 15 meV between them count as one. Where two bands cross, the interpolation can make the crossing look like a valley.", "The sums count the calculated bands' states within 1.2 eV of the band edges, with BoltzTraP2's limit on the Fermi function's argument (fd._FD_XMAX) set to 60. For the second set, our script finds the mean squared velocity at each energy in bins of 0.005 meV, on up to eight randomly shifted k-meshes.", "BoltzTraP2 interpolated the bands from 386 k-points that symmetry leaves distinct, and misses further points near the edges by about 1 meV. The crystal's lattice planes lie up to 10.3 Å apart, so each k-point near a band edge was put on a line of 12 across the zone, at right angles to those planes. As a check, the sums were repeated with lines of half as many, and with a Fourier series that is smoother from one line to the next, each time with other random shifts. That changes the given tables of Seebeck coefficients and conductivities by 5% or less, with a coefficient's size taken as at least 86 μV/K and at most 500. Any that it changes by over 5%, or doesn't give, is null, as is an axis's coefficient wherever its conductivity is. So is any mass or power factor that rests on one, or itself changes by over 10%, or whose best doping isn't settled.", "The values without an axis are for grains of all orientations side by side. It can conduct under 5% as well along a as it does at best, so the coefficient there is of little use.", "The highest power factor is sought among the dopings of 10¹⁷ to 10²¹ per cm³ that give the coefficient the carriers' own sign, and leave the Fermi level within 0.5 eV of the gap. At 900 K it is still rising at one of those limits.", "The remaining notes are on the crystal's structure and ground state.", "The crystal lies 25 meV per atom above another structure of this formula, one built by analogy with a form of CdOHF, in space group P2_12_12_1."]}, "run_times": {"this_property": ["r²SCAN+SOC single point with band energies, 3 runs (16 atoms, 64 k-points): from 13 s (bands at 56 k-points) to 17 s (bands at 94 k-points) on 16 vCPUs (AMD EPYC), summing to 45 s.", "r²SCAN+SOC single point with band energies (16 atoms, 64 k-points, bands at 200 k-points): 25 s on 16 vCPUs (Intel Xeon).", "BoltzTraP2, band interpolation and Boltzmann transport, 3 runs (16 atoms, 8 bands): from 12 s to 14 s (both of those: 386 irreducible k-points) on 4 vCPUs (AMD EPYC), summing to 39 s.", "BoltzTraP2, band interpolation and search for valleys (16 atoms, 8 bands, 192 irreducible k-points): 4 s on 4 vCPUs (AMD EPYC).", "Together these used 22 vCPU-minutes."]}}